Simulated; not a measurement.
{"material": "amorphous SiO₂/largely crystalline HfO₂ with an oxide layer of 75% P and 25% Dy", "family": "dipole layers between amorphous silica and largely crystalline hafnia", "design": {"dopant": "Dy", "codopant": "P", "share": 75}, "added_cations_1e14_per_cm2": {"Dy": 1.81, "P": 5.44}, "method": "Learned potentials made this structure. NEP89 quenched the two films, and PET-MAD relaxed them, and then, with every mass set to 25 u, melted the middle of the stack at 5000 K, held it at 3200 K for 4.5 ps, cooled it to 1400 K in 9 ps and then to 100 K, and relaxed it. r²SCAN in our DFT code at 500 eV (PAW, Γ point, dipole correction) then relaxed it for up to 12 steps, towards 0.12 eV/Å. Atoms tagged 0 stayed where the potentials put them, and those tagged 2 moved as one body. The undoped stacks' and crystalline oxides' values were calculated beforehand in our DFT code, with the same PAW files. A threshold shift is the vacuum step of a blank, which is the same stack with a layer of HfO₂, less this stack's. The learned potential is poor for open 4f shells, so it melted Y in place of Dy, and only the DFT relaxation tells the two apart. There Dy is trivalent, with its 4f electrons held in the core, so their levels are left out of the gap. In trials with P alone, no chain of bonds joined the silica to the hafnia in 3 of 16 cells. The shift of such a cell is that of two separate faces with the oxide between them, and not of a bonded gate stack.", "check_against_measurements": "This method missed its check: for six elements, differences between mean shifts were 0.32 V off, where 0.25 was allowed and predicting no change gives 0.44. That supports a large change's direction, and not its size. The other quantities are unchecked. Measured with Dy alone, in other stacks: about −0.25 V from a 1 nm cap, of which an unknown share reached the interface (Van Elshocht et al., Journal of Vacuum Science and Technology B 27, 209, 2009). No measured shift was compared for P.", "limits": "There is no silicon channel, gate metal or fixed charge, and the layer was put at the interface by hand. The potentials have no explicit long-range electrostatics. PET-MAD's energies favour large dipoles more than r²SCAN's do, so it probably exaggerates differences between layers. The slab's free faces can set its gap. The melt's height is fixed by an assumed volume for each oxide, which the added thickness mostly repeats.", "note": "This is one small glass. Its step scatters from glass to glass by 0.6 to 1.2 V, depending on the layer, so only the mean of many is a prediction. A state's shares are as our DFT code divides it among the atoms, and another division would give other shares.", "caution": "Some of these results are doubtful; see the notes after them.", "zero_of_the_shifts": "The blank only adds HfO₂ to HfO₂, which should shift nothing, yet its vacuum step lies 0.26 ± 0.05 V from that of the stack with no layer, for an unknown cause. So the zero of these shifts is unsure by about that much, and those from the blank were mostly more negative than the measured ones.", "threshold_shift_of_all_cells_V": {"mean": -0.463, "standard_error": 0.103, "cells": 126, "mean_from_the_stack_with_no_layer": -0.189}, "r2SCAN": {"vacuum_step_hafnia_less_silica_eV": -2.671, "slab_gap_eV": 2.446, "highest_filled_state_shares": {"O": 0.95, "Si": 0.05, "Hf": 0.0, "P": 0.0, "Dy": 0.0}, "lowest_empty_state_shares": {"O": 0.37, "Si": 0.0, "Hf": 0.62, "P": 0.01, "Dy": 0.0}, "threshold_shift_V": 0.88, "largest_force_left_eV_per_angstrom": 0.097, "dopants": {"Dy": {"effective_coordination_number": 4.52, "oxygen_bond_angstrom": 2.188, "share_of_its_oxygens_on_Si": 0.2, "share_of_its_oxygens_on_Hf": 0.4}, "P": {"effective_coordination_number": 3.93, "oxygen_bond_angstrom": 1.537, "share_of_its_oxygens_on_Si": 0.21, "share_of_its_oxygens_on_Hf": 0.62}}, "Si_O_Si_bridges": 45, "oxygens_on_one_Si": 7, "O_O_bonds": 0}, "structure_from_the_learned_potentials": {"cell_angstrom": [10.5, 10.5, 30.0], "elements": "O O Si O Si O Si O O O O Si O Si O O Si O O O O O O Si O O O O Si O O O Si Si Si O O Si O O Si O Si O O Si Si O O Si O Si Si O Si Si O O O O O O O O O O O Si O O Si Si Hf O O Hf O Hf Hf O O O O O O Hf O Hf O O O O O Hf Hf O Hf Hf O O Hf Hf O O Hf Hf Hf O O Hf O Hf O O O O O O Hf Hf O O O Hf O Hf O O O O O O O O O O O O Hf O O O Hf Hf O P O O Dy O O Dy O O O O O O O O O P P P P O O O P O", "tags": "11100011000100101010111111001111011110100100110001010000101110011011010122222211221222221121222212211121121121211122221212121121112111112112112111111111111111111111111111", "positions_angstrom": [[7.368, 2.862, 10.213], [3.542, 5.486, 9.926], [0.608, 5.874, 10.751], [10.055, 2.446, 8.963], [4.059, 4.326, 6.013], [10.076, 6.903, 7.805], [3.339, 6.208, 11.361], [9.06, 2.647, 12.199], [9.13, 8.247, 5.926], [6.52, 6.773, 7.768], [8.006, 0.011, 5.858], [4.329, 8.884, 10.503], [5.602, 4.932, 5.947], [1.937, 6.441, 5.705], [1.141, 7.105, 9.746], [5.473, 0.71, 6.596], [6.136, 5.391, 11.93], [7.048, 4.171, 8.0], [7.23, 6.537, 12.286], [9.766, 10.467, 7.711], [8.715, 0.662, 10.294], [5.48, 8.067, 9.761], [3.415, 9.687, 9.44], [2.795, 0.715, 9.398], [4.914, 3.302, 9.332], [9.742, 6.422, 11.442], [3.003, 5.303, 5.167], [2.064, 6.485, 7.33], [9.272, 9.68, 13.493], [6.341, 3.907, 12.693], [2.318, 3.186, 9.384], [4.595, 5.733, 12.317], [3.913, 1.186, 6.44], [8.429, 7.358, 11.456], [6.422, 3.852, 9.434], [3.121, 10.406, 13.372], [1.846, 5.814, 11.895], [9.46, 9.825, 6.221], [6.357, 5.19, 10.351], [7.665, 1.368, 8.053], [1.809, 9.397, 5.963], [7.989, 7.732, 9.916], [6.841, 5.403, 6.945], [6.835, 9.361, 7.972], [8.796, 8.7, 12.285], [0.853, 2.72, 9.969], [6.793, 7.977, 8.827], [0.389, 10.054, 5.437], [3.007, 0.001, 5.73], [4.043, 0.628, 12.172], [3.948, 2.685, 5.721], [3.534, 4.128, 9.045], [1.074, 7.456, 8.166], [0.328, 6.162, 5.4], [9.141, 1.09, 8.727], [9.542, 6.713, 6.278], [3.459, 1.276, 10.838], [3.537, 4.511, 7.494], [4.962, 9.9, 11.63], [6.888, 1.43, 12.252], [0.365, 4.428, 10.152], [3.166, 1.264, 7.885], [1.465, 8.93, 7.525], [0.988, 2.409, 11.601], [3.43, 7.809, 11.294], [2.218, 7.992, 5.201], [10.158, 0.428, 12.973], [8.098, 1.859, 11.194], [8.254, 5.712, 6.165], [1.251, 0.966, 9.628], [6.946, 0.243, 7.102], [10.47, 2.038, 12.783], [9.864, 8.872, 24.396], [2.861, 2.375, 22.827], [8.11, 4.779, 24.822], [8.113, 0.964, 23.307], [9.859, 2.377, 22.824], [4.612, 0.964, 23.31], [2.268, 4.427, 18.045], [6.994, 9.35, 17.508], [2.861, 7.622, 22.81], [1.113, 10.016, 24.828], [8.813, 7.852, 18.873], [8.116, 10.021, 24.828], [9.863, 5.095, 23.008], [6.363, 8.873, 24.4], [6.361, 10.349, 23.018], [1.114, 6.21, 23.29], [3.027, 0.794, 18.869], [8.19, 1.639, 21.185], [4.609, 10.02, 24.833], [1.04, 1.178, 21.158], [9.868, 7.623, 22.808], [2.863, 3.628, 24.408], [6.362, 3.631, 24.404], [8.11, 2.335, 24.779], [2.784, 2.0, 20.704], [9.861, 3.629, 24.406], [9.864, 10.349, 23.012], [4.438, 6.238, 21.18], [5.104, 9.465, 18.792], [7.434, 7.291, 17.388], [4.614, 2.333, 24.784], [2.986, 6.259, 18.636], [6.321, 6.581, 20.756], [1.113, 0.964, 23.306], [9.958, 2.425, 20.68], [0.245, 6.402, 14.72], [1.112, 7.574, 24.766], [9.925, 7.64, 20.61], [1.113, 4.773, 24.824], [3.734, 7.056, 16.48], [4.471, 2.711, 19.308], [4.071, 8.924, 20.331], [6.363, 5.096, 23.002], [8.115, 7.58, 24.761], [6.358, 2.375, 22.823], [2.864, 5.093, 23.01], [2.778, 7.396, 20.343], [8.113, 6.213, 23.288], [1.27, 8.58, 19.411], [4.614, 4.777, 24.824], [8.278, 6.512, 21.192], [2.862, 8.871, 24.398], [9.528, 1.281, 19.001], [8.38, 9.873, 19.119], [1.108, 2.33, 24.781], [3.541, 8.77, 17.647], [9.114, 4.073, 19.812], [6.554, 0.182, 19.74], [6.364, 7.626, 22.809], [8.879, 1.581, 16.585], [1.686, 3.412, 19.831], [1.086, 6.527, 21.134], [6.129, 7.66, 19.151], [5.658, 6.891, 16.546], [4.616, 7.58, 24.761], [9.205, 9.446, 20.796], [6.302, 2.04, 20.556], [2.862, 10.348, 23.014], [6.648, 4.548, 20.296], [4.598, 1.229, 21.261], [4.613, 6.212, 23.289], [1.615, 9.626, 17.611], [3.279, 2.757, 17.173], [7.705, 4.21, 19.167], [0.409, 2.757, 14.134], [4.945, 10.224, 15.068], [6.869, 0.53, 15.802], [10.344, 8.844, 14.479], [2.486, 10.307, 15.801], [1.12, 4.484, 15.058], [7.203, 2.821, 18.764], [8.036, 10.07, 14.407], [2.946, 5.272, 16.153], [5.093, 0.918, 17.565], [0.927, 1.22, 17.322], [6.524, 2.352, 14.604], [9.855, 9.945, 17.552], [4.671, 1.959, 12.963], [0.958, 7.991, 16.532], [3.519, 9.797, 14.788], [9.941, 1.028, 17.468], [6.135, 2.443, 13.168], [10.367, 7.654, 15.462], [3.449, 8.235, 14.82], [8.968, 7.462, 16.091], [0.638, 4.368, 17.144], [3.991, 1.811, 18.108], [7.68, 5.318, 18.13]]}, "structure_after_r2SCAN": {"cell_angstrom": [10.5, 10.5, 30.0], "elements": "O O Si O Si O Si O O O O Si O Si O O Si O O O O O O Si O O O O Si O O O Si Si Si O O Si O O Si O Si O O Si Si O O Si O Si Si O Si Si O O O O O O O O O O O Si O O Si Si Hf O O Hf O Hf Hf O O O O O O Hf O Hf O O O O O Hf Hf O Hf Hf O O Hf Hf O O Hf Hf Hf O O Hf O Hf O O O O O O Hf Hf O O O Hf O Hf O O O O O O O O O O O O Hf O O O Hf Hf O P O O Dy O O Dy O O O O O O O O O P P P P O O O P O", "tags": "11100011000100101010111111001111011110100100110001010000101110011011010122222211221222221121222212211121121121211122221212121121112111112112112111111111111111111111111111", "positions_angstrom": [[7.378, 2.924, 10.225], [3.517, 5.524, 9.912], [0.607, 5.879, 10.729], [10.055, 2.446, 8.963], [4.059, 4.326, 6.013], [10.076, 6.903, 7.805], [3.333, 6.248, 11.338], [9.117, 2.702, 12.166], [9.13, 8.247, 5.926], [6.52, 6.773, 7.768], [8.006, 0.011, 5.858], [4.334, 8.905, 10.487], [5.602, 4.932, 5.947], [1.937, 6.441, 5.705], [1.149, 7.115, 9.754], [5.473, 0.71, 6.596], [6.147, 5.488, 11.878], [7.048, 4.171, 8.0], [7.235, 6.626, 12.261], [9.766, 10.467, 7.711], [8.709, 0.692, 10.302], [5.482, 8.063, 9.773], [3.388, 9.676, 9.437], [2.782, 0.704, 9.361], [4.915, 3.35, 9.376], [9.734, 6.393, 11.428], [3.003, 5.303, 5.167], [2.064, 6.485, 7.33], [9.38, 9.737, 13.358], [6.38, 4.008, 12.619], [2.304, 3.221, 9.325], [4.6, 5.783, 12.286], [3.913, 1.186, 6.44], [8.461, 7.382, 11.412], [6.423, 3.9, 9.436], [3.131, 10.534, 13.208], [1.85, 5.812, 11.913], [9.46, 9.825, 6.221], [6.368, 5.272, 10.308], [7.665, 1.368, 8.053], [1.809, 9.397, 5.963], [8.013, 7.748, 9.885], [6.841, 5.403, 6.945], [6.835, 9.361, 7.972], [8.903, 8.724, 12.194], [0.872, 2.734, 9.931], [6.793, 7.977, 8.827], [0.389, 10.054, 5.437], [3.007, 0.001, 5.73], [4.097, 0.73, 12.039], [3.948, 2.685, 5.721], [3.534, 4.153, 9.041], [1.074, 7.456, 8.166], [0.328, 6.162, 5.4], [9.141, 1.09, 8.727], [9.542, 6.713, 6.278], [3.518, 1.352, 10.71], [3.537, 4.511, 7.494], [5.004, 9.967, 11.56], [6.929, 1.515, 12.276], [0.371, 4.442, 10.128], [3.166, 1.264, 7.885], [1.465, 8.93, 7.525], [1.068, 2.482, 11.565], [3.426, 7.85, 11.307], [2.218, 7.992, 5.201], [10.244, 0.491, 12.849], [8.129, 1.918, 11.182], [8.254, 5.712, 6.165], [1.251, 0.97, 9.634], [6.946, 0.243, 7.102], [10.539, 2.098, 12.725], [10.01, 9.157, 24.09], [3.006, 2.66, 22.521], [8.255, 5.064, 24.517], [8.258, 1.25, 23.002], [10.004, 2.662, 22.518], [4.757, 1.25, 23.005], [2.372, 4.589, 17.647], [7.108, 9.552, 17.258], [3.006, 7.908, 22.505], [1.258, 10.302, 24.522], [8.918, 8.078, 18.612], [8.261, 10.306, 24.523], [10.008, 5.38, 22.702], [6.508, 9.159, 24.094], [6.506, 10.634, 22.712], [1.26, 6.495, 22.985], [3.132, 1.0, 18.596], [8.332, 1.888, 20.88], [4.754, 10.305, 24.527], [1.184, 1.43, 20.86], [10.013, 7.908, 22.502], [3.008, 3.913, 24.103], [6.507, 3.916, 24.098], [8.256, 2.62, 24.474], [2.909, 2.268, 20.387], [10.006, 3.914, 24.1], [10.009, 10.634, 22.706], [4.579, 6.471, 20.876], [5.217, 9.669, 18.55], [7.543, 7.51, 17.109], [4.759, 2.618, 24.478], [3.081, 6.437, 18.309], [6.47, 6.737, 20.44], [1.258, 1.249, 23.0], [10.108, 2.662, 20.355], [0.403, 6.534, 14.523], [1.258, 7.859, 24.46], [10.073, 7.901, 20.31], [1.258, 5.058, 24.518], [3.825, 7.208, 16.285], [4.578, 2.938, 18.96], [4.195, 9.155, 20.097], [6.508, 5.381, 22.697], [8.261, 7.866, 24.456], [6.503, 2.661, 22.518], [3.01, 5.378, 22.704], [2.913, 7.613, 20.017], [8.258, 6.499, 22.983], [1.384, 8.806, 19.181], [4.759, 5.062, 24.519], [8.418, 6.747, 20.901], [3.008, 9.156, 24.093], [9.643, 1.518, 18.699], [8.496, 10.097, 18.841], [1.254, 2.615, 24.475], [3.643, 8.94, 17.462], [9.25, 4.289, 19.458], [6.678, 0.414, 19.467], [6.51, 7.911, 22.504], [8.96, 1.717, 16.3], [1.768, 3.636, 19.503], [1.238, 6.765, 20.846], [6.25, 7.879, 18.898], [5.749, 7.109, 16.321], [4.761, 7.865, 24.456], [9.363, 9.708, 20.498], [6.446, 2.286, 20.24], [3.008, 10.633, 22.709], [6.799, 4.682, 20.036], [4.737, 1.524, 20.96], [4.758, 6.497, 22.983], [1.722, 9.838, 17.362], [3.372, 2.889, 16.832], [7.827, 4.401, 18.854], [0.494, 2.811, 14.074], [5.031, 10.341, 14.823], [6.958, 0.654, 15.577], [10.512, 8.977, 14.328], [2.602, 10.466, 15.616], [1.371, 4.641, 14.592], [7.322, 3.033, 18.412], [8.14, 10.099, 14.278], [3.135, 5.408, 15.839], [5.196, 1.085, 17.292], [1.033, 1.436, 17.038], [6.449, 2.521, 14.56], [9.992, 10.14, 17.297], [4.681, 2.09, 12.828], [1.102, 8.113, 16.366], [3.6, 9.924, 14.581], [10.054, 1.224, 17.169], [6.134, 2.567, 13.104], [10.53, 7.771, 15.279], [3.497, 8.375, 14.627], [9.121, 7.58, 15.88], [0.792, 4.543, 16.695], [4.094, 1.993, 17.799], [7.735, 5.558, 17.884]]}, "notes_on_the_results": {"known_limit": "Where our DFT code holds a lanthanide's 4f shell in the core, it uses pslibrary's PAW files with an added f projector. That projector was set by agreement with VASP, so a repeat in VASP isn't wholly independent. "}, "run_times": ["melt and quench of 2 cells with the learned potential PET-MAD, 64 runs (170 atoms): 3,767 to 6,128 s each on 4 vCPUs (AMD EPYC).", "r²SCAN relaxation in our DFT code, 128 runs (170 atoms): 126 to 942 s each on 16 vCPUs (AMD EPYC, Intel Xeon).", "HSE06 single point in our DFT code, 4 runs (170 atoms): 458 to 932 s each on 16 vCPUs (AMD EPYC, Intel Xeon)."]}